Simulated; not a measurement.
{"formula": "InSe3", "space_group": "P1", "property": "point defect", "of": {"defect": "Br on Se's site", "site": ["Se", "1a", 0.5559, 0.9015, 0.8641]}, "method": {"name": "HSE06 supercell at one k-point, with the atoms held where r²SCAN+rVV10 left them after a search in PBEsol, and corrected for its size", "program": "VASP 6.6.1, with our DFT code for the band gap and the permittivities, and pydefect 0.10.1 for the correction"}, "notes": ["Only the nearest neighbours are listed, so longer bonds may be left out."], "caution": "The crystal's structure or ground state is in some doubt; see the notes after the results.", "values": {"host_band_gap_eV": 1.4, "stable_charges": [1, -1], "transition_levels": [{"charges": "+1/-1", "above_valence_band_eV": 1.05, "below_conduction_band_eV": 0.35}]}, "structure": {"cell": {"a": 4.102, "b": 7.622, "c": 8.078, "alpha": 67.22, "beta": 84, "gamma": 81}, "sites": [["In", "1a", 0, 0, 0], ["In", "1a", 0.4339, 0.4613, 0.7293], ["Se", "1a", 0.2597, 0.8247, 0.5396], ["Se", "1a", 0.4144, 0.5359, 0.2465], ["Se", "1a", 0.4706, 0.2672, 0.5252], ["Se", "1a", 0.5559, 0.9015, 0.8641], ["Se", "1a", 0.9059, 0.3609, 0.9621], ["Se", "1a", 0.9793, 0.7258, 0.347]], "relaxed_in": "r²SCAN+rVV10", "starting_structure": "a calculated one from the Alexandria database"}, "ground_state": {"method": "r²SCAN+rVV10", "program": "our DFT code", "energy_above_hull_meV_per_atom": 85, "magnetic_order": "none"}, "notes_on_the_results": {"notes": ["Charges from +1 to −1 were calculated, in a supercell of 48 atoms whose images lie 10.9 Å apart. There, at one mean-value k-point, away from Γ, VASP relaxed 14 defect structures with PBEsol, and then, with r²SCAN+rVV10, the best at each charge that the defect held. A relaxation stops, often at its first step in the second functional, once it is predicted to gain under 4 meV more in the first or 8 meV in the second, and that gain is counted. One that runs out of steps may have up to 50 meV left. The size correction (after Kumagai and Oba) uses a static permittivity of 8.7 to 19.7 by axis. Of three sites it is on the one that is lowest at a charge of +1, by 0.35 and 0.96 eV in PBEsol. Its other charges were started only there, and on another site its levels may differ. Of the six sites that Se has, only three were calculated.", "VASP then ran HSE06 on four of the defect's structures and on the perfect cell, with the atoms held. Those are the states that were stable in r²SCAN or might become so, and the hybrid hasn't tested any other charge. The valence-band top is the perfect cell's highest level, moved by r²SCAN's step from its k-point to the true top, and the gap of 1.4 eV is HSE06's by our DFT code.", "As the Fermi level rises through the gap, the defect's charge goes from +1 to −1. (+1/−1) lies 1.05 eV above the valence-band top and 0.35 eV below the conduction-band bottom. It takes more than one electron at once (negative U), and there the charge 0 lies 0.21 eV higher.", "Counting from the valence-band top, the study from r²SCAN+rVV10's energies, in the same gap, has (+1/−1) at 0.94 eV.", "At a charge of +1, it has 2 In at 2.70 Å and 1 Se at 3.21 Å, where Se had 2 In at 2.56 Å and 1 Se at 3.06 Å. At a charge of −1, it has 1 In at 2.60 Å and 1 Se at 3.23 Å, where Se had 2 In at 2.56 Å and 1 Se at 3.06 Å (of which 1 In is now 3.22 Å away), and lies 0.7 Å off the site, and one In atom has moved 1.3 Å away from the defect's site.", "The remaining notes are on the crystal's structure and ground state.", "Another structure of this formula, one from Alexandria in space group P1 too but with its atoms arranged differently, lies 22 meV per atom below the crystal.", "At its size, the gap in r²SCAN+rVV10 is typically 20 to 40% too narrow, by our tests, and can be under half the real one."], "on_the_method": {"known_error": "Twenty donors' levels were 0.13 eV from measured ones on average, but the eight deeper than 0.1 eV were 0.3 off and the worst 1.2."}}, "run_times": {"this_property": ["Our DFT code, r²SCAN single point (8 atoms, 48 k-points): 16 s on 4 vCPUs (AMD EPYC).", "Our DFT code, r²SCAN single point (8 atoms, 180 k-points): 14 s on 16 vCPUs (AMD EPYC).", "Our DFT code, r²SCAN single point with band energies (8 atoms, 96 k-points, bands at 298 k-points): 22 s on 16 vCPUs (AMD EPYC).", "Our DFT code, r²SCAN single point with band energies (8 atoms, 96 k-points, bands at 22 k-points): 32 s on 4 vCPUs (AMD EPYC).", "Our DFT code, HSE06 single point with band energies (8 atoms, 72 k-points, bands at 5 k-points): 6.3 min on 16 vCPUs (Intel Xeon).", "Our DFT code, r²SCAN single point with band energies (8 atoms, 96 k-points, bands at 4 k-points): 28 s on 4 vCPUs (Intel Xeon).", "Our DFT code, r²SCAN DFPT Γ-point phonons, permittivity and Born charges with their ground state (8 atoms, 96 k-points, further k-points of its own for the field's response): 4.1 min on 16 vCPUs (Intel Xeon).", "pydefect, finite-size charge corrections, 18 runs: 2 to 3 s each on 4 vCPUs, summing to 40 s.", "Its runs, timed or not, include those on the perfect crystal, and the semilocal search for the defect's structures."]}}